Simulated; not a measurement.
{"formula": "FeBO3", "space_group": "Pnma", "property": "band gap", "method": {"name": "HSE06, without phonons or spin–orbit coupling", "program": "dft", "known_error": "In our tests on 44 magnetic insulators of 3d metals, HSE06 missed the measured gap, mostly an edge of absorption, by 0.7 eV on average, and was usually too wide."}, "notes": ["Excitations within a partly filled d shell can absorb light far below this gap.", "Coordinates of k are in the reciprocal axes of the conventional cell.", "The remaining notes are on the crystal's structure and ground state.", "r²SCAN+U can choose the wrong magnetic order, or give one to a crystal that really has none."], "values": {"band_gap_eV": 3.56, "gap_type": "direct", "valence_top_at": "zone-boundary point k = (0, 0.5, 0.5)", "conduction_bottom_at": "zone-boundary point k = (0, 0.5, 0.5)", "least_direct_gap_eV": 3.56, "sizes_of_the_largest_moments_within_atomic_spheres_μB": {"Fe": 4.07}}, "measured": ["Measured on FeBO3 (R-3c): ordered moment 4.7 μB (for Fe, at 77 K).", "Measured on FeBO3 (R-3c): ordered moment 4.7 μB (for Fe, 77 K)."], "structure": {"cell": {"a": 5.654, "b": 7.479, "c": 4.39}, "sites": [["Fe", "4a", 0, 0, 0], ["B", "4c", 0.1303, 0.25, 0.4954], ["O", "4c", 0.0373, 0.25, 0.2081], ["O", "8d", 0.1854, 0.0926, 0.6444]], "relaxed_in": "r²SCAN+U (U = 2.5 eV on Fe)", "starting_structure": "a calculated one from the Open Quantum Materials Database"}, "ground_state": {"method": "r²SCAN+U", "program": "dft", "energy_above_hull_meV_per_atom": 38, "band_gap_eV": 2.52, "magnetic_order": "antiferromagnetic"}, "notes_on_the_results": {"notes": ["The remaining notes are on the crystal's structure and ground state.", "The crystal lies 38 meV per atom above another structure of this formula, a measured one (COD 1511131) in space group R-3c."]}, "run_times": {"this_property": ["HSE06 single point with band energies (20 atoms, 54 k-points, bands at 8 k-points, spin-polarised): 35 s on 16 vCPUs (AMD EPYC)."]}}